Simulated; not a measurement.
{"formula": "Y2Pt4Al3Sn", "space_group": "P-4m2", "property": "plasma frequency and Fermi velocity", "method": {"name": "r²SCAN", "program": "The DFT code and BoltzTraP2 26.3.1", "known_error": "In our tests on 28 metals, its plasma frequencies missed the measured ones by 13% in the median and were mostly too high, most of all in the magnets Fe and FeSn, at 1.7 and 2.6 times the measured."}, "notes": ["BoltzTraP2 interpolated the bands from 276 irreducible k-points. The sums over the Fermi surface are at 300 K, without spin–orbit coupling. The plasma frequency is Drude's, unscreened. All electrons are taken to have one mean free path λ, which isn't calculated. Correlations that make electrons heavier are left out."], "values": {"plasma_frequency_eV": 3.93, "rms_fermi_velocity_1e5_m_per_s": 4.88, "resistivity_times_mean_free_path_1e-16_ohm_m2": 17.0, "lowest_plasma_frequency_eV": 2.13, "highest_plasma_frequency_eV": 4.57, "resistivity_times_mean_free_path_along_best_axis_1e-16_ohm_m2": 12.3, "resistivity_times_mean_free_path_along_worst_axis_1e-16_ohm_m2": 68.0}, "structure": {"cell": {"a": 4.193, "c": 10.773}, "sites": [["Y", "2g", 0, 0.5, 0.2462], ["Pt", "1a", 0, 0, 0], ["Pt", "1b", 0.5, 0.5, 0], ["Pt", "2g", 0, 0.5, 0.6494], ["Al", "1c", 0.5, 0.5, 0.5], ["Al", "2g", 0, 0.5, 0.8734], ["Sn", "1d", 0, 0, 0.5]], "relaxed_in": "r²SCAN", "starting_structure": "a calculated one from the Alexandria database"}, "ground_state": {"method": "r²SCAN", "program": "dft", "energy_above_hull_meV_per_atom": 69, "magnetic_order": "none"}, "notes_on_the_results": {"notes": ["The plasma frequency is 4.57 eV in the ab plane and 2.13 along c, with a root mean square of 3.93. On their own k-mesh, these sums have 0.47 states per eV and atom at the Fermi level.", "The resistivity times λ is 12.3 × 10⁻¹⁶ Ω m² in the ab plane and 68.0 along c, with a harmonic mean of 17.0."]}, "run_times": {"this_property": ["r²SCAN single point with band energies (10 atoms, 256 k-points, bands at 50 k-points): 23 s on 4 vCPUs (AMD EPYC).", "r²SCAN single point with band energies, 4 runs (10 atoms, 256 k-points): from 12 s (bands at 115 k-points) to 21 s (bands at 320 k-points) on 16 vCPUs (AMD EPYC), summing to 65 s.", "BoltzTraP2, band interpolation and Boltzmann transport, 3 runs (10 atoms): from 6 s (9 bands, 276 irreducible k-points) to 9 s (9 bands, 115 irreducible k-points) on 4 vCPUs, summing to 22 s.", "Together these used 20 vCPU-minutes."]}}